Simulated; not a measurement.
{"material": "amorphous Ta₇₅Zr₂₅ oxide", "family": "optical oxide films and glasses", "design": {"base": "Ta", "second": "Zr", "second_percent": 25, "third": null, "third_percent": 0, "fourth": null, "fourth_percent": 0}, "nominal_atomic_percent": {"O": 70.37, "Ta": 22.22, "Zr": 7.41}, "method": "One cell of this glass, which learned potentials quenched from the melt and DFT then relaxed. One cell's values scatter about the glass's. Springs kept the hot anions from pairing. So fast a quench leaves more disorder than a real glass has, and the composition may really crystallise or unmix. VASP then calculated the cells in r²SCAN+rVV10 at one k-point, without spin. A cell counts as relaxed if no force is over 0.15 eV/Å. A learned potential proposes how the ions follow a strain or a field, and directions in which it slides are pinned. That can leave one cell's modulus a fifth too high. The moduli are Voigt's averages, an upper bound. Neighbours are counted within 1.32 times the cation's usual distance to its three nearest anions, and their means are over the cations. The mean bond length averages each kind of bond's median. The formation energy is from the elements' crystals and molecules, whose runs had their own cutoff and k-meshes, with no correction. The electrons' responses are plain r²SCAN's. The spectrum is of independent electrons on a finer mesh, with the empty bands raised by HSE06's shift. Tauc's line is fitted where α is 30,000 to 200,000 per cm, and no gap is given where it ends well below the cells' lowest transitions. The index is at 633 nm, from ε∞ in a finite field, with that spectrum's dispersion.", "check_against_measurements": {"summary": "Against measurements on dense films and bulk glasses of oxides and oxynitrides, this method's mean error, and its root-mean-square error in a change, were: density 1% low and 5% (45 cases); Young's modulus 18% low and 21% (29 cases); index 1% high and 3% (34 cases); dielectric constant κ 3% low and 37% (76 cases); Tauc gap 13% low and 23% (31 cases, and 1 with no value). Over amorphous materials of all sorts, they were 1% high and 2% for 50 bond lengths, and 1% high and 13% for 53 coordination numbers. No formation energy or thermal conductivity was compared.", "properties": {"density": {"bar": "met", "least_change_taken_as_resolved": "12%"}, "Young's modulus": {"bar": "missed, with an error in a change of 21% (23% among films), against a bar of 11% and 64% for predicting no change", "least_change_taken_as_resolved": "26%"}, "refractive index": {"bar": "missed, with an error in a change of 4.1% among films, against a bar of 3.5% and 19% for predicting no change", "least_change_taken_as_resolved": "7%"}, "dielectric constant κ": {"bar": "missed, with an error in a change of 37% (45% among films), against a bar of 15% and 90% for predicting no change", "least_change_taken_as_resolved": "57%"}, "Tauc gap": {"bar": "missed, with an error in a change of 23%, against a bar of 9% and 39% for predicting no change", "least_change_taken_as_resolved": "26%"}, "mean bond length": {"bar": "missed, with an error in a change of 2.7% among films, against a bar of 2% and 22% for predicting no change", "least_change_taken_as_resolved": "4%"}, "mean coordination number": {"bar": "missed, with an error in a change of 13% (15% among films), against a bar of 10% and 69% for predicting no change", "least_change_taken_as_resolved": "17%"}}}, "atoms_in_the_cell": {"O": 71, "Ta": 22, "Zr": 8}, "density_g_per_cm3": 7.377, "youngs_modulus_gpa": 100.262, "mean_coordination": 6.033, "mean_bond_length_angstrom": 2.019, "formation_energy_ev_per_atom": -3.177, "static_dielectric_constant": 21.359, "refractive_index": 2.154, "tauc_gap_ev": 4.691, "bulk_modulus_gpa": 64.32, "shear_modulus_gpa": 40.422, "electronic_dielectric_constant": 4.453, "hse06_gap_between_levels_at_gamma_ev": 4.563, "failures": [], "structure_from_the_learned_potential": {"cubic_cell_side_angstrom": 11.156, "positions_angstrom": {"O": [[9.85, 2.045, 2.521], [5.025, 2.011, 0.349], [4.98, 7.633, 7.65], [1.63, 3.331, 0.814], [10.965, 5.253, 1.84], [1.502, 3.019, 7.73], [7.961, 8.409, 3.447], [0.736, 4.6, 9.94], [3.71, 11.112, 1.479], [6.507, 7.421, 1.351], [3.707, 3.811, 2.386], [9.524, 4.208, 9.124], [8.463, 0.93, 10.941], [1.612, 0.669, 0.194], [5.58, 3.776, 4.64], [8.307, 6.887, 8.051], [5.871, 7.838, 5.044], [8.026, 2.805, 4.696], [8.187, 5.856, 10.501], [11.144, 10.322, 2.187], [0.239, 3.781, 3.981], [9.089, 10.877, 4.086], [11.146, 6.653, 8.19], [8.966, 8.915, 0.871], [3.06, 6.157, 8.225], [6.032, 5.517, 9.006], [4.692, 3.705, 7.58], [0.498, 7.465, 5.643], [10.56, 7.764, 2.996], [8.786, 1.561, 8.342], [6.063, 10.424, 0.395], [4.931, 8.869, 2.884], [7.336, 2.909, 1.856], [1.264, 1.671, 2.647], [3.241, 3.911, 10.09], [1.698, 8.445, 8.711], [5.297, 4.931, 0.518], [2.804, 10.841, 3.753], [9.134, 5.474, 5.067], [3.657, 9.834, 10.112], [3.449, 1.349, 9.395], [7.117, 5.634, 3.474], [9.997, 3.426, 0.437], [1.393, 1.024, 5.468], [8.216, 10.882, 1.852], [6.465, 5.624, 6.386], [9.746, 8.985, 7.243], [10.275, 2.26, 6.084], [7.333, 3.289, 10.002], [4.902, 10.569, 5.103], [2.353, 6.133, 0.898], [4.29, 7.356, 10.298], [8.872, 10.097, 9.419], [3.799, 5.746, 5.679], [2.041, 8.563, 2.16], [0.627, 4.845, 6.197], [11.049, 1.76, 9.682], [6.889, 9.593, 7.109], [3.261, 8.709, 5.345], [3.602, 1.075, 6.584], [4.523, 6.271, 3.253], [6.654, 1.404, 6.641], [5.819, 0.482, 9.229], [6.077, 0.755, 3.111], [1.683, 6.279, 3.493], [11.077, 7.203, 0.12], [7.055, 8.513, 9.902], [3.853, 9.835, 7.477], [2.665, 3.393, 4.987], [7.994, 3.87, 7.078], [1.247, 9.927, 6.64]], "Ta": [[9.342, 2.303, 10.048], [0.074, 3.191, 2.166], [8.135, 8.832, 8.269], [4.703, 10.717, 3.089], [5.239, 9.058, 6.26], [7.435, 4.649, 5.056], [3.517, 8.391, 8.894], [7.899, 5.173, 8.665], [8.422, 2.097, 6.635], [3.204, 4.542, 0.682], [0.332, 8.32, 7.26], [2.696, 10.769, 5.795], [4.716, 5.551, 7.321], [6.31, 3.306, 0.423], [4.606, 0.226, 10.62], [9.41, 9.55, 2.745], [6.432, 7.367, 3.196], [7.917, 10.196, 11.144], [0.963, 2.799, 5.867], [3.967, 4.451, 4.166], [1.653, 0.037, 1.919], [0.766, 7.138, 1.77]], "Zr": [[3.156, 7.697, 3.662], [4.963, 1.697, 7.774], [1.786, 2.374, 10.009], [6.132, 6.839, 10.699], [8.088, 1.331, 3.148], [10.28, 5.36, 10.868], [11.047, 5.832, 4.579], [1.305, 5.152, 8.138]]}}, "structure_relaxed_by_dft": {"cubic_cell_side_angstrom": 10.958, "positions_angstrom": {"O": [[9.697, 1.795, 2.466], [4.885, 2.45, 0.216], [5.164, 7.612, 7.55], [1.804, 3.016, 0.773], [10.912, 4.869, 1.583], [1.437, 2.754, 7.583], [7.921, 8.225, 3.578], [0.749, 4.308, 9.64], [3.425, 0.17, 1.433], [6.585, 7.475, 1.252], [3.818, 3.737, 2.371], [9.285, 3.922, 8.889], [8.104, 0.96, 10.843], [0.993, 0.455, 0.347], [5.338, 4.512, 5.034], [8.038, 6.772, 8.742], [5.776, 7.677, 5.008], [7.722, 2.975, 4.44], [7.789, 5.127, 10.629], [10.835, 9.989, 2.754], [0.159, 3.646, 3.867], [7.983, 0.472, 4.823], [0.376, 6.35, 7.995], [8.97, 8.592, 0.73], [3.166, 6.371, 7.924], [5.769, 5.225, 8.785], [3.995, 4.061, 7.217], [0.793, 7.397, 5.425], [10.487, 7.196, 2.8], [8.354, 1.137, 7.922], [5.868, 10.526, 0.793], [4.861, 8.805, 2.837], [7.366, 3.015, 1.685], [1.331, 1.526, 2.762], [3.158, 3.744, 9.568], [1.751, 8.414, 8.716], [5.269, 5.01, 0.476], [2.778, 10.438, 3.693], [9.096, 5.598, 5.002], [3.783, 9.656, 10.084], [3.051, 1.224, 9.467], [7.045, 5.567, 3.305], [10.125, 2.919, 0.163], [1.312, 0.95, 5.277], [8.142, 10.436, 2.107], [6.784, 5.804, 6.609], [9.682, 8.528, 7.31], [9.923, 2.271, 6.011], [7.067, 3.045, 9.378], [4.968, 10.546, 4.932], [2.516, 5.723, 0.678], [4.346, 7.22, 10.159], [8.844, 9.938, 9.49], [3.445, 6.119, 5.373], [1.948, 8.29, 2.052], [0.789, 4.706, 6.115], [10.671, 1.296, 9.06], [7.02, 9.548, 7.021], [3.353, 8.689, 5.44], [3.457, 1.158, 6.625], [4.473, 6.348, 3.049], [6.094, 1.911, 6.656], [5.575, 0.749, 9.127], [5.772, 1.148, 2.953], [1.91, 5.869, 3.328], [0.008, 6.826, 10.928], [6.754, 8.747, 9.872], [4.012, 9.787, 7.449], [2.59, 3.352, 4.851], [7.888, 3.748, 6.784], [1.288, 9.791, 6.664]], "Ta": [[9.016, 1.975, 9.468], [0.144, 2.897, 2.064], [8.089, 8.72, 8.33], [4.633, 10.675, 2.9], [5.346, 9.12, 6.154], [7.413, 4.76, 5.006], [3.601, 8.268, 8.755], [7.578, 4.858, 8.332], [7.931, 1.763, 6.178], [3.432, 4.087, 0.466], [0.534, 8.042, 7.202], [2.676, 10.633, 5.768], [4.74, 5.736, 6.788], [6.487, 3.549, 0.209], [4.441, 0.367, 10.521], [9.372, 8.784, 2.523], [6.256, 7.261, 3.074], [7.682, 10.066, 0.205], [0.755, 2.677, 5.75], [3.656, 4.569, 4.03], [1.462, 10.814, 2.001], [1.052, 6.653, 1.488]], "Zr": [[3.091, 7.673, 3.766], [4.511, 2.123, 7.885], [1.315, 2.197, 9.827], [6.21, 6.759, 10.383], [7.81, 1.391, 2.993], [10.079, 4.972, 10.574], [0.066, 5.703, 4.518], [1.782, 4.832, 7.982]]}}, "run_times": ["melt and quench on the learned potential PET-MAD-S 1.6 (with VASP's single points, to correct its pressure), 6 runs (98 to 101 atoms): 5,448 to 6,716 s each on 4 vCPUs (AMD EPYC, Intel Xeon).", "r²SCAN+rVV10 relaxation in VASP, 6 runs (98 to 101 atoms): 386 to 1,982 s each on 16 vCPUs (AMD EPYC, Intel Xeon).", "r²SCAN response to a field in VASP, 4 runs (98 to 101 atoms): 2,167 to 2,618 s each on 16 vCPUs (AMD EPYC).", "r²SCAN+rVV10 force constants in VASP, 4 runs (98 to 101 atoms): 397 to 826 s each on 16 vCPUs (AMD EPYC, Intel Xeon).", "r²SCAN+rVV10 elastic constants in VASP, 6 runs (98 to 101 atoms): 994 to 1,693 s each on 16 vCPUs (AMD EPYC, Intel Xeon).", "HSE06 levels in VASP, 4 runs (98 to 101 atoms): 252 to 282 s each on 16 vCPUs (AMD EPYC).", "r²SCAN optical spectrum in VASP, 4 runs (98 to 101 atoms): 648 to 1,214 s each on 16 vCPUs (AMD EPYC, Intel Xeon).", "r²SCAN response to a field in VASP (again, by damped steps, as the Born charges had missed their sum rule) (98 atoms): 3,393 s on 16 vCPUs (AMD EPYC)."]}